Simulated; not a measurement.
{"series": "cyclo[C(CF3)CHC(CF3)OSiHO]* → SiHOC(CF3)(CHC(CF3)(O))*, on the clean faces of conductors", "what_changes": "the face", "about": "These values are gathered from the members' own records, and the series may have further members that aren't given here. A pair of members is compared in the methods that have both. The methods disagree on it if two put it in opposite orders, each by more than any stated margin, and it's otherwise too close to tell if one is within that margin. Signs are counted likewise. A percentage is null where the mean size is within the margin. Agreement between methods doesn't show that they're right.", "quantities": [{"quantity": "the reaction's energy, in eV", "methods_and_checks": ["Plane-wave PAW DFT. rev-vdW-DF2 made the structures and vibrations, from starts that learned potentials proposed, and r²SCAN+rVV10, optB88-vdW and RPBE are single points on those structures. optB88-vdW is close kin to rev-vdW-DF2, so their agreement shows little, and RPBE has no dispersion, so it binds large fragments too weakly. A star marks what is adsorbed. Each fragment is alone in its cell on a clean face, where a film that grows is crowded and rough. Energies are electronic, with no zero-point energy unless they say so. Against 9 binding energies of H, O and small molecules on Ru, Rh and Ir, derived from measurements, the mean absolute error was 0.33 eV (29% of the mean size) in rev-vdW-DF2, 0.49 (43%) in r²SCAN+rVV10, 0.33 (29%) in optB88-vdW and 0.29 (25%) in RPBE. In rev-vdW-DF2, all of them were too strong. RPBE's error is mostly that of NH₃ and two alkanes, which it binds too weakly or not at all. In rev-vdW-DF2, 7 differences between them of over 0.2 eV (0.61 on average) were 25% off, and 100% had the right sign. So rev-vdW-DF2 missed our pass mark (0.2 eV and 25%, with differences under 50% off and 85% right in sign). Trends between faces are barely tested. No measured case had a halogen, a precursor or a large ligand, or was on Mo or a compound."], "members": [{"member": "Cu(111)", "rev-vdW-DF2": 0.97, "r²SCAN+rVV10": 0.85, "optB88-vdW": 1.03, "RPBE": 1.25}, {"member": "Ir(111)", "rev-vdW-DF2": 0.48, "r²SCAN+rVV10": 0.49, "optB88-vdW": 0.57, "RPBE": 0.67}, {"member": "Ir(211)", "rev-vdW-DF2": 0.47, "r²SCAN+rVV10": 0.4, "optB88-vdW": 0.62, "RPBE": 0.69}, {"member": "Rh(111)", "rev-vdW-DF2": 0.4, "r²SCAN+rVV10": 0.4, "optB88-vdW": 0.47, "RPBE": 0.48}], "agreement": {"margin": 0.05, "all methods but RPBE": {"on_each_member's_sign": {"agree": 4, "disagree": 0}, "on_each_pair's_order": {"agree": 4, "disagree": 0, "too_close_to_tell": 2}}, "all methods": {"on_each_member's_sign": {"agree": 4, "disagree": 0}, "on_each_pair's_order": {"agree": 4, "disagree": 0, "too_close_to_tell": 2}}, "r²SCAN+rVV10 against rev-vdW-DF2": {"on_each_member's_sign": {"agree": 4, "disagree": 0}, "on_each_pair's_order": {"agree": 4, "disagree": 0, "too_close_to_tell": 2}, "mean_difference": -0.045, "mean_absolute_difference_as_percent_of_the_mean_size": 8.6, "mean_absolute_difference_in_changes_between_members_as_percent_of_their_mean_size": 26.7}, "optB88-vdW against rev-vdW-DF2": {"on_each_member's_sign": {"agree": 4, "disagree": 0}, "on_each_pair's_order": {"agree": 5, "disagree": 0, "too_close_to_tell": 1}, "mean_difference": 0.0925, "mean_absolute_difference_as_percent_of_the_mean_size": 15.9, "mean_absolute_difference_in_changes_between_members_as_percent_of_their_mean_size": 16.9}, "RPBE against rev-vdW-DF2": {"on_each_member's_sign": {"agree": 4, "disagree": 0}, "on_each_pair's_order": {"agree": 5, "disagree": 0, "too_close_to_tell": 1}, "mean_difference": 0.193, "mean_absolute_difference_as_percent_of_the_mean_size": 33.2, "mean_absolute_difference_in_changes_between_members_as_percent_of_their_mean_size": 36.6}}}, {"quantity": "the barrier, as the rise from the reactants to the highest of them, the top and the products, in eV", "methods_and_checks": ["Plane-wave PAW DFT. rev-vdW-DF2 made the structures and vibrations, from starts that learned potentials proposed, and r²SCAN+rVV10, optB88-vdW and RPBE are single points on those structures. optB88-vdW is close kin to rev-vdW-DF2, so their agreement shows little, and RPBE has no dispersion, so it binds large fragments too weakly. A star marks what is adsorbed. Each fragment is alone in its cell on a clean face, where a film that grows is crowded and rough. Energies are electronic, with no zero-point energy unless they say so. Against 15 barriers of small molecules on Ru, Rh, Ir and NiAl, derived from measurements (three are those of functionals that match molecular beams, one of them RPBE), the mean absolute error was 0.41 eV (46% of the mean size) in rev-vdW-DF2, 0.50 (55%) in r²SCAN+rVV10, 0.35 (39%) in optB88-vdW and 0.16 (18%) in RPBE. On average rev-vdW-DF2 put the 7 from the gas 0.56 eV (77%) too low, the 5 splittings on the surface 0.29 eV (31%) too low and the 3 recombinations 0.28 eV (22%) too high. In rev-vdW-DF2, 29 differences between them of over 0.2 eV (0.87 on average) were 58% off, and 86% had the right sign. So rev-vdW-DF2 missed our pass mark (0.2 eV and 25%, with differences under 50% off and 85% right in sign). RPBE met it. Trends between faces are barely tested. No measured case had a halogen, a precursor or a large ligand, or was on Mo or a silicide."], "members": [{"member": "Cu(111)", "rev-vdW-DF2": 1.0, "r²SCAN+rVV10": 0.94, "optB88-vdW": 1.06, "RPBE": 1.26}, {"member": "Ir(111)", "rev-vdW-DF2": 0.73, "r²SCAN+rVV10": 0.74, "optB88-vdW": 0.79, "RPBE": 0.79}, {"member": "Ir(211)", "rev-vdW-DF2": 0.66, "r²SCAN+rVV10": 0.69, "optB88-vdW": 0.72, "RPBE": 0.75}, {"member": "Rh(111)", "rev-vdW-DF2": 0.49, "r²SCAN+rVV10": 0.52, "optB88-vdW": 0.57, "RPBE": 0.53}], "agreement": {"margin": 0.05, "all methods but RPBE": {"on_each_member's_sign": {"agree": 4, "disagree": 0}, "on_each_pair's_order": {"agree": 5, "disagree": 0, "too_close_to_tell": 1}}, "all methods": {"on_each_member's_sign": {"agree": 4, "disagree": 0}, "on_each_pair's_order": {"agree": 5, "disagree": 0, "too_close_to_tell": 1}}, "r²SCAN+rVV10 against rev-vdW-DF2": {"on_each_member's_sign": {"agree": 4, "disagree": 0}, "on_each_pair's_order": {"agree": 5, "disagree": 0, "too_close_to_tell": 1}, "mean_difference": 0.0025, "mean_absolute_difference_as_percent_of_the_mean_size": 4.5, "mean_absolute_difference_in_changes_between_members_as_percent_of_their_mean_size": 18.1}, "optB88-vdW against rev-vdW-DF2": {"on_each_member's_sign": {"agree": 4, "disagree": 0}, "on_each_pair's_order": {"agree": 6, "disagree": 0}, "mean_difference": 0.065, "mean_absolute_difference_as_percent_of_the_mean_size": 9.0, "mean_absolute_difference_in_changes_between_members_as_percent_of_their_mean_size": 3.8}, "RPBE against rev-vdW-DF2": {"on_each_member's_sign": {"agree": 4, "disagree": 0}, "on_each_pair's_order": {"agree": 5, "disagree": 0, "too_close_to_tell": 1}, "mean_difference": 0.113, "mean_absolute_difference_as_percent_of_the_mean_size": 15.6, "mean_absolute_difference_in_changes_between_members_as_percent_of_their_mean_size": 43.1}}}]}